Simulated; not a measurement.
{"formula": "TbH3", "space_group": "P-3c1", "property": "plasma frequency and Fermi velocity", "method": {"name": "r²SCAN", "program": "Our DFT code and BoltzTraP2 26.3.1", "known_error": "In our tests on 28 metals, its plasma frequencies missed the measured ones by 13% in the median and were mostly too high, most of all in the magnets Fe and FeSn, at 1.7 and 2.6 times the measured."}, "notes": ["The remaining notes are on the crystal's structure and ground state.", "Tb is calculated as trivalent, with its 4f electrons held in the core, so their moment and levels are left out. Its PAW file is pslibrary's, regenerated with an added f projector that was set by agreement with VASP."], "caution": "Some of these results are doubtful; see the notes after them.", "values": {"plasma_frequency_eV": null, "rms_fermi_velocity_1e5_m_per_s": null, "resistivity_times_mean_free_path_1e-16_ohm_m2": null}, "structure": {"cell": {"a": 6.362, "c": 6.635}, "sites": [["Tb", "6f", 0.3372, 0, 0.25], ["H", "2a", 0, 0, 0.25], ["H", "4d", "1/3", "2/3", 0.1869], ["H", "12g", 0.0309, 0.352, 0.9087]], "relaxed_in": "r²SCAN", "starting_structure": "a calculated one from the Materials Project"}, "ground_state": {"method": "r²SCAN", "program": "our DFT code", "energy_above_hull_meV_per_atom": 0, "magnetic_order_without_4f_moments": "none"}, "notes_on_the_results": {"notes": ["BoltzTraP2 interpolated the bands from 809 irreducible k-points. The sums over the Fermi surface are at 300 K, without spin–orbit coupling. The plasma frequency is Drude's, unscreened. All electrons are taken to have one mean free path λ, which isn't calculated. Correlations that make electrons heavier are left out. The figures below failed a check, so they are only a guide, and aren't given as values.", "The plasma frequency is 0.19 eV in all directions. The root-mean-square velocity is 2.10 × 10⁵ m/s. On their own k-mesh, these sums have 0.003 states per eV and atom at the Fermi level.", "The resistivity times λ is 3200 × 10⁻¹⁶ Ω m² in the ab plane and 3100 along c, with a harmonic mean of 3100. A product of over 999 isn't given as a value, since it is only rough, and the k-mesh's noise can make it far too low.", "With under 0.02 states per eV and atom at the Fermi level the sums are unsure, since the k-meshes may miss or misjudge such small pockets of carriers. The valence and conduction bands overlap by next to nothing, if at all, so the number of carriers depends strongly on the temperature.", "A plasma frequency under 0.2 eV may be mostly the k-mesh's noise.", "The remaining notes are on the crystal's structure and ground state.", "The ground state's bands, in r²SCAN, touch or overlap only slightly, and that functional can close a real gap."]}, "run_times": {"this_property": ["Our DFT code, r²SCAN single point with band energies, 7 runs (24 atoms, 180 k-points): from 7 s (bands at 55 k-points) to 19 s (bands at 809 k-points) on 16 vCPUs (AMD EPYC), summing to 85 s.", "BoltzTraP2, band interpolation and Boltzmann transport, 4 runs (24 atoms, 2 bands): from 3 s (55 irreducible k-points) to 6 s (809 irreducible k-points) on 4 vCPUs (AMD EPYC), summing to 15 s.", "Together these used 24 vCPU-minutes."]}}